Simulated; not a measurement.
{"formula": "In3AsSe3", "space_group": "Cm", "property": "band gap under pressure", "method": {"name": "r²SCAN+rVV10, from cells of slightly less and more volume with the shape and atoms relaxed, at 0 K", "program": "dft", "known_error": "In our tests of r²SCAN on nine mostly stiff crystals without moments, the gap's dE/d ln V was on average 1.0 eV from the measured one and its dE/dP 7 meV per GPa, though a soft crystal's error per GPa can be many times that."}, "caution": "The crystal's structure or ground state is in some doubt; see the notes after the results.", "values": {"gap_slope_with_pressure_meV_per_GPa": 84.2, "gap_slope_with_log_volume_eV": -2.76, "least_direct_gap_slope_with_log_volume_eV": -2.35, "hydrostatic_bulk_modulus_GPa": 32.8}, "structure": {"cell": {"a": 13.842, "b": 4.151, "c": 7.222, "beta": 100.05}, "sites": [["In", "2a", 0, 0, 0], ["In", "2a", 0.2285, 0, 0.7639], ["In", "2a", 0.488, 0, 0.4961], ["As", "2a", 0.4215, 0, 0.8107], ["Se", "2a", 0.1847, 0, 0.0887], ["Se", "2a", 0.6791, 0, 0.5337], ["Se", "2a", 0.9121, 0, 0.2988]], "relaxed_in": "r²SCAN+rVV10", "starting_structure": "a calculated one from the Materials Project"}, "ground_state": {"method": "r²SCAN+rVV10", "program": "dft", "energy_above_hull_meV_per_atom": 18, "band_gap_eV": 0.44, "magnetic_order": "none"}, "notes_on_the_results": {"notes": ["With 2% less and more volume (steps of 0.02 in ln V), and the shape and atoms relaxed, the pressure changes by +0.69 and −0.62 GPa, which is a bulk modulus of 32.8 GPa. Each 1% of volume changes a by 0.35%, b by 0.25% and c by 0.36%, and the angles too.", "The r²SCAN+rVV10 gap changes by +54 meV when squeezed and by −56 meV when stretched, so dE/d ln V is −2.76 eV and dE/dP is 84.2 meV per GPa.", "The least direct gap changes by +45 meV when squeezed and by −49 meV when stretched, so its dE/d ln V is −2.35 eV and its dE/dP is 71.5 meV per GPa.", "The remaining notes are on the crystal's structure and ground state.", "In r²SCAN+rVV10, a gap as narrow as this crystal's is often half the real one, or less."]}, "run_times": {"this_property": ["r²SCAN+rVV10 relaxation in a fixed cell, 7 runs (7 atoms, 200 k-points): from 17 s (3 steps) to 28 s (5 steps) on 16 vCPUs (AMD EPYC), summing to 2.5 min.", "r²SCAN+rVV10 single point with band energies, 3 runs (7 atoms, bands at 55 k-points): from 21 s to 28 s (both of those: 120 k-points) on 4 vCPUs (AMD EPYC), summing to 71 s.", "Together these used 45 vCPU-minutes."]}}